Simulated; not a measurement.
{"formula": "Hf2TeS6", "space_group": "C2/m", "property": "point defect", "of": {"defect": "Cl on S's site", "site": ["S", "4i", 0.4932, 0, 0.7389]}, "method": {"name": "r²SCAN+rVV10 supercell at one k-point, searched from several starting structures in PBEsol, corrected for its size, and set against HSE06's band edges", "program": "VASP 6.6.1, with our DFT code for the band edges and the permittivity, and pydefect 0.10.1 for the correction"}, "notes": ["Charges from +1 to −1 were calculated, in a supercell of 54 atoms whose images lie 11.0 Å apart. There, at one mean-value k-point, away from Γ, VASP relaxed 13 defect structures with PBEsol, and then, with r²SCAN+rVV10, the best at each charge that the defect held. A relaxation stops, often at its first step in the second functional, once it is predicted to gain under 4 meV more in the first or 8 meV in the second, and that gain is counted. One that runs out of steps may have up to 50 meV left. The size correction (after Kumagai and Oba) uses a static permittivity of 5 to 137 by axis. Of three sites it is on the one that is lowest at a charge of +1, by 0.00 and 0.15 eV in PBEsol. Its other charges were started only there, and on another site its levels may differ.", "Only the nearest neighbours are listed, so longer bonds may be left out.", "The remaining notes are on the crystal's structure and ground state.", "The gap in r²SCAN+rVV10 is typically 20 to 30% too narrow, by our tests."], "caution": "Some of these results are doubtful; see the notes after them.", "values": {"host_band_gap_eV": 1.75, "stable_charges": [1, -1], "transition_levels": [{"charges": "+1/-1", "above_valence_band_eV": 1.35, "below_conduction_band_eV": 0.4}], "formation_energy_with_fermi_level_at_valence_band_top_eV": {"+1": -0.5, "0": 1.0, "-1": 2.21}, "formation_energy_with_fermi_level_in_mid_gap_eV": 0.38, "growth_for_these_energies": {"favours_the_defect": "most", "chemical_potentials_from_elements_at_0_K_eV": {"Cl": -1.43, "S": -0.15}, "in_equilibrium_with": ["the phases into which the crystal would decompose, in its place", "solid HfS₃ from the Materials Project", "solid HfCl₄ from the Materials Project", "solid HfS₂ from the Materials Project"]}, "capture_of_a_carrier": {"charge_before": -1, "captures": "hole", "zero_phonon_line_eV": 1.21, "relaxation_energy_eV": 0.68, "mean_phonon_energy_meV": 19, "huang_rhys_factor": 35.4, "classical_barrier_to_nonradiative_capture_eV": 0.11, "emission_peak_if_radiative_eV": 0.54, "emission_width_at_300_K_eV": 0.45}}, "structure": {"cell": {"a": 16.123, "b": 3.676, "c": 7.354, "beta": 102.36}, "sites": [["Hf", "4i", 0.3307, 0, 0.6625], ["Te", "2a", 0, 0, 0], ["S", "4i", 0.1673, 0, 0.0951], ["S", "4i", 0.1698, 0, 0.5785], ["S", "4i", 0.4932, 0, 0.7389]], "relaxed_in": "r²SCAN+rVV10", "starting_structure": "a calculated one from the Alexandria database"}, "ground_state": {"method": "r²SCAN+rVV10", "program": "our DFT code", "energy_above_hull_meV_per_atom": 71, "magnetic_order": "none"}, "notes_on_the_results": {"notes": ["Aligned by the mean electrostatic potential, HSE06's valence-band top lies 0.18 eV below r²SCAN+rVV10's, and its conduction-band bottom 0.21 eV above r²SCAN+rVV10's, whose gap is 1.36 eV with the supercell's settings. These values leave out spin–orbit coupling, which hardly changes the ground state's gap. Unless it is said below, a deep level stays put while those edges move, so its depth changes by that edge's shift.", "The level (+1/−1) takes more than one electron at once (negative U), and there the charge 0 lies 0.14 eV higher.", "At a charge of +1, it has 1 Hf at 2.53 Å and 2 Te at 2.94 Å, where S had 1 Hf at 2.56 Å and 2 Te at 2.64 Å. At a charge of −1, it has 1 Hf at 2.44 Å, where S had 1 Hf at 2.56 Å and 2 Te at 2.64 Å (of which 2 Te are now 3.12 to 3.36 Å away), and lies 0.8 Å off the site.", "These energies put the crystal 71 meV per atom above its competing phases of other formulas, so it is taken as level with them, which narrows the chemical potentials' range or fixes them.", "At a charge of −1 the defect can capture a hole from the valence-band top, which frees 1.21 eV. The atoms then move, by 4.6 amu^½ Å in mass-weighted distance, and give 0.68 eV to phonons, so the emission peaks at 0.54 eV. Of that relaxation, 0.22 eV is the correction for the cell's size, mostly for the ions' polarisation beyond it. The motion and its forces are only those within the cell. By the forces that set off that motion, the phonons' mean energy is 19 meV, and so the Huang–Rhys factor is 35. That makes the band 0.27 eV wide at half its height in the cold, and 0.45 eV at 300 K. The two states' parabolas cross 0.11 eV up, which is the classical barrier to capture without light. Any error in HSE06's gap passes into these energies. This capture is at the level (0/−1), 1.21 eV above the valence-band top and 0.54 eV below the conduction-band bottom. That isn't among the levels above, since the state at a charge of 0 misses being stable by 0.14 eV where it comes nearest. In that state, with one unpaired electron and 74% of the atoms' spin on one Te and one S, it has 1 Hf at 2.47 Å and 1 Te at 3.00 Å, where S had 1 Hf at 2.56 Å and 2 Te at 2.64 Å (of which 1 Te is now 3.16 Å away), and lies 0.5 Å off the site. Stiff modes rule the phonons' mean energy, so the Huang–Rhys factor is a lower bound. In our tests in GaN, this method's emission peaks were 0.15 to 0.9 eV too low.", "Cl₂ is taken as no richer than at 1000 K and 1 bar, and all else is at 0 K. With the Fermi level less than 0.50 eV above the valence-band top its energy is below zero, so it would form until it had pushed the Fermi level back. No growth is in equilibrium with so unstable a crystal. Its own atoms' chemical potentials are on average 0.07 eV higher than those that are used, and one element's may be many times that, which would shift the formation energies, but not the levels."], "on_the_method": {"known_error": "Twenty donors' levels were 0.15 eV from measured ones on average, but the seven deeper than 0.1 eV were 0.4 off and the worst 1.4; formation energies were 0.5 eV off for Schottky and Frenkel pairs, nearly all in halides, and a like calculation of neutral oxygen vacancies was 0.8 eV off."}}, "run_times": {"this_property": ["Our DFT code, r²SCAN single point, 2 runs (9 atoms): 9 s (36 k-points) and 13 s (200 k-points) on 4 vCPUs (AMD EPYC).", "Our DFT code, r²SCAN single point with band energies, 3 runs (9 atoms, 36 k-points): from 11 s (bands at 25 k-points) to 22 s (bands at 110 k-points) on 4 vCPUs (AMD EPYC), summing to 48 s.", "Our DFT code, HSE06 single point with band energies (9 atoms, 80 k-points, bands at 4 k-points): 97 s on 16 vCPUs (AMD EPYC).", "Our DFT code, r²SCAN single point with band energies (9 atoms, 96 k-points, bands at 4 k-points): 18 s on 4 vCPUs (Intel Xeon).", "Our DFT code, r²SCAN DFPT Γ-point phonons, permittivity and Born charges with their ground state (9 atoms, 80 k-points, further k-points of its own for the field's response): 38 s on 16 vCPUs (AMD EPYC).", "Our DFT code, r²SCAN DFPT Γ-point phonons with their ground state (9 atoms, 288 k-points): 74 s on 16 vCPUs (Intel Xeon).", "pydefect, finite-size charge corrections, 14 runs: 3 to 4 s each on 4 vCPUs (AMD EPYC), summing to 52 s.", "Its runs, timed or not, include those on the perfect crystal, and any on an element, but not those behind its hull of competing phases."]}}